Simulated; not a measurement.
{"title": "Selective deposition: binding and first reactions of Ge₂H₆ [digermane] on Si(100)-(2×1), with one Cl on each dimer atom", "notation": "A star marks what is bound to the surface. GeH₃ is germyl.", "series": [{"series": "Selective deposition: Ge₂H₆ [digermane] on each surface", "what_changes": "the surface"}, {"series": "Selective deposition: each precursor on Si(100)-(2×1), with one Cl on each dimer atom", "what_changes": "the precursor"}], "method": {"slab": "The slab was cut from the bulk crystal, with 7 atomic layers and an H-capped back. The lowest 2 layers and their H are held. For this record DFT relaxed all but the 32 held atoms of the slab's 80 (Si₅₆H₁₆Cl₈), in a periodic cell of 10.87 by 10.87 Å at 90° (1.18 nm²) that is 30 Å high.", "dft": "Plane-wave PAW DFT, with a cutoff of 510 eV (around which the plane waves fade out), a 2×2 mesh of k-points shifted from Γ by 0.5 and 0.5 of a step, Gaussian smearing of 0.01 eV and a dipole correction. Each gas is one molecule in a box, at the same cutoff. Structures were converged on r²SCAN+rVV10's own forces, to 0.03 eV/Å unless a doubt says otherwise, by our optimiser, in which a learned potential only chooses the next point. Each energy is then a single point with a search for lower electronic states, magnetic ones included. The values in HSE06-D3(BJ), optB88-vdW, rev-vdW-DF2 and ωB97M-V are such single points on r²SCAN+rVV10's structures, and not those methods' own minima or saddles.", "search_for_poses": "Poses of the whole molecule were proposed by the learned potential PET-MAD-S 1.6.0 and another learned potential, from 240 starts and by brief heating. DFT relaxed 6 of the lowest. The bound state is the lowest that stayed whole, of those and of the reactions' own starts, and a lower one may exist.", "search_for_reactions": "The sorts of reaction were chosen by rule, from the molecule's groups and the face's sites. Each was searched with the potential PET-MAD (PET-MAD-S 1.6, learned from r²SCAN without spin), with D3(BJ) added, from many docked starts at a few sites of each kind and from the lowest poses, by climbing from half-made bonds and by driving them. A second search with a learned potential proposed further paths. DFT followed the likeliest paths of the likeliest sorts, going by their tops and by how firmly their products are held. A product is its own path's, and a lower one may lie at another site. A saddle has a negative curvature in DFT, and was followed down on both sides. No barrier was searched for between the gas, the bound state and a path's own start. A lower path, or another reaction altogether, may exist.", "warnings": "The optimiser's points go through the program's interface for dynamics, which can warn of a trajectory's energy whenever the search jumps to an unrelated structure. A real change of electronic state at a given structure shows against its single point, and is then listed as a doubt.", "states": "All of these are r²SCAN+rVV10's, unless a key names another method. An atom's number is its place in the cell, and a bonded neighbour is any atom within about 1.3 times the sum of the covalent radii, which at a saddle can be a mere contact. Energies count from the surface before the step, with any arriving gas far away. An imaginary wavenumber is from DFT's curvature along a direction that the optimiser's model gave, so its size is a lower limit. Bader's charges are left out where their basins were doubtful, and on a slab with covalent bonds between like atoms, where their signs can mislead. Löwdin's are on another scale, and are too positive by the electrons that their orbitals miss, as their mean shows. A slab's gap and edges are those of the whole thin slab at its k-points, surface states and underside included, so they aren't the material's own. Those points omit Γ, so they can overstate even the slab's gap, and serve only to compare states. Where a molecule has no bound empty level, its LUMO is a state of its box. The dipole is the whole cell's, and is positive where its positive end is on top. Lists of vibrations hold the other atoms still, and so can give a smaller imaginary one. Positions are those of the molecule and the atoms that hold it, with the vacuum along +z."}, "known_errors": ["This method's transition states missed our check against measurements: r²SCAN+rVV10 put 18 of 19, mostly of small molecules on silicon and metals, lower against the gas than experiments do, and was off by 0.38 eV on average (76% of their mean size, or 3.7 decades in a rate at 250 °C), and rev-vdW-DF2 by 0.30 eV (59%). A second check judged r²SCAN+rVV10's mean errors by pass marks that we fixed beforehand. Its measurements are mostly of small molecules, and its desorptions mostly of weakly bound ones, near 200 K. The 55 free-energy barriers to desorption from metals were 22% off, mostly too high, which passes, but is no better than guessing one value for all (rev-vdW-DF2 was 30% off, mostly too low, and misses). Without Au and Ag r²SCAN+rVV10's error is 32%, which would miss. The 31 on bare oxides and graphite were 18% off, which passes (rev-vdW-DF2 was 29% off, and misses). The 20 prefactors of desorption were 1.5 decades off, mostly too high, which only just passes, but is no better than guessing one value for all. The 16 free-energy barriers to a first reaction on metals were 26% off, mostly too low, which misses (rev-vdW-DF2 was 26% off, mostly too low, and misses). The 14 free-energy barriers to a layer's decomposition on metals were 51% off, mostly too high, which misses, and is no better than guessing one value for all (rev-vdW-DF2 was 50% off, and misses). The worst was four times too high, in a perfect layer that left its fragments no free site, and 3 more layers gave no value. The 10 chances that a precursor reacts at a collision were 4.2 decades off, too high in 8, which misses, and is no better than guessing one value for all (rev-vdW-DF2 was 4.0 decades off, too high in 8, and misses). About half of those references are our estimates from the dose that saturates a face, whereas the calculation is for its best site. The 12 chances that H₂ or CH₄ reacts at a collision with a metal were 1.6 decades off, too high in 12, which passes (rev-vdW-DF2 was 1.0 decades off, too high in 10, and passes). The 43 full layers' densities were 27% off, which misses. On metals the outcome was right for 42 of 43 molecules that react on heating, and 18 of 27 that leave whole, which misses. Another 5 of its slowest cases hadn't ended. No rate was checked for a precursor of Mo, Ru or Hf, on a native oxide, or for any precursor on a layer.", "In r²SCAN+rVV10, 39 bound states moved by 0.02 eV on average (1% of the binding), and by 0.2 eV at most. The tops of 34 fastest reactions moved by 0.11 eV (11% of the barrier): four were lower by 0.1 to 0.5 eV, and three were higher, the worst by 0.8 and 1.2 eV. Once a slower reaction's top fell by 0.5 eV, which made it the fastest. Both searches share their potentials and their rules for sites, so they can miss the same path.", "Outside the rates, energies are electronic ones, extrapolated to no smearing, with no zero-point, thermal or entropy terms and no spin–orbit coupling. They hold for this slab and coverage, and the slab's size wasn't varied for this case.", "The face is one ideal slab, without steps, defects or impurities other than any that its description names, and it carries one such molecule in each cell.", "These are calculated steps on ideal slabs, and no forecast of whether or where a film grows, even where the methods agree. A rule that we built on such steps called 22 of 50 published cases of selective deposition rightly (44%), where always saying “no selectivity” gets 25."], "binding": {"value": {"quantity": "adsorption energy, which is negative where it binds. With its sign turned it's the barrier to desorption, if none lies in the way of adsorption", "eV": {"r²SCAN+rVV10": -0.24, "HSE06-D3(BJ)": -0.32, "optB88-vdW": -0.34, "rev-vdW-DF2": -0.23, "ωB97M-V": -0.29}, "agreement": "The slab's 5 methods with dispersion agree on the sign, and span 0.11 eV, or 46% of r²SCAN+rVV10's value."}, "relaxed_poses_above_the_lowest_in_r²SCAN+rVV10_eV": "0.00, 0.00, 0.00, 0.00, 0.00, 0.00. These are the relaxations' own energies, before any search for a lower magnetic state.", "held_by": "no bond or hydrogen bond, going by distances", "shortest_distances_Å": {"its Ge to the face's Cl": 3.7}, "states": {"the surface alone": {"bonded_neighbours_Å": {"Cl73": "Si49 2.06", "Cl74": "Si50 2.06"}, "loewdin_charges_e": {"Cl73": -0.2, "Cl74": -0.2, "mean of all atoms": 0.04}, "gap_eV": {"r²SCAN+rVV10": 1.5, "HSE06-D3(BJ)": 1.95}, "band_edges_from_the_vacuum_eV": {"r²SCAN+rVV10": {"highest_filled": -6.22, "lowest_empty": -4.71}, "HSE06-D3(BJ)": {"highest_filled": -6.55, "lowest_empty": -4.6}}, "dipole_e_Å": -0.66}, "the free molecule": {"bonded_neighbours_Å": {"Ge81": "H82 1.52, H83 1.52, H84 1.52, Ge85 2.40", "Ge85": "H87 1.52, H88 1.52, H86 1.52, Ge81 2.40"}, "loewdin_charges_e": {"Ge81": 0.28, "Ge85": 0.28, "mean of all atoms": 0.04}, "homo_lumo_gap_eV": {"r²SCAN+rVV10": 6.99, "HSE06-D3(BJ)": 7.17}}, "the bound molecule": {"bonded_neighbours_Å": {"Cl73": "Si49 2.06", "Cl74": "Si50 2.06", "Ge81": "H82 1.52, H83 1.52, H84 1.53, Ge85 2.40", "Ge85": "H86 1.52, H88 1.53, H87 1.53, Ge81 2.40"}, "loewdin_charges_e": {"Cl73": -0.19, "Cl74": -0.19, "Ge81": 0.26, "Ge85": 0.26, "mean of all atoms": 0.04}, "gap_eV": {"r²SCAN+rVV10": 1.5, "HSE06-D3(BJ)": 1.95}, "dipole_e_Å": -0.69}}, "vibrations": {"method": "r²SCAN+rVV10, harmonic, with imaginary wavenumbers written as negative", "moving_atoms": "H6Ge2", "zero_point_energy_less_the_reactants_eV": 0.02, "wavenumbers_per_cm": [2161, 2152, 2143, 2139, 2133, 2126, 898, 894, 892, 890, 836, 746, 564, 562, 373, 358, 265, 141, 99, 49, 32, 29, 18, 13]}, "positions_Å": "Si49 3.22 4.93 14.93; Si50 5.94 7.65 14.93; Cl73 2.70 5.44 16.86; Cl74 5.44 8.18 16.86; Ge81 4.62 5.79 20.07; H82 5.56 5.62 18.88; H83 3.62 4.63 20.07; H84 5.44 5.72 21.35; Ge85 3.46 7.89 19.97; H86 2.50 7.94 18.78; H87 4.45 9.04 19.83; H88 2.65 8.09 21.25"}, "reactions": [{"sort": "a swap of its H for the face's Cl", "equation": "Cl* + Ge₂H₆ → H* + GeH₂(GeH₃)Cl", "reacting_bonds": {"where_the_path's_search_began": "in place of a Cl atom bonded to one Si", "bonds_to_form": ["Ge81–Cl76", "H82–Si52"], "bonds_to_break": ["Cl76–Si52", "Ge81–H82"]}, "outcome": "Two saddles were found on the path. DFT relaxed another start at this site to a minimum with the by-product still adsorbed, and that gives the products on the surface. No way to it was joined.", "clusters": "A value “on a cluster” is the slab's in ωB97M-V, plus the named method's less ωB97M-V's on H15ClGe2Si4, which is cut from each structure around the reacting atoms, with H on its 9 cut bonds. A gas is its own cluster. Those runs are the DFT code's, all-electron and scalar-relativistic, with the functionals in x2c-TZVPPall with added diffuse functions, and with no counterpoise correction. CCSD(T) is on restricted Hartree–Fock orbitals, with a frozen core and frozen natural orbitals, in x2c-TZVPPall, and MP2 adds the step to x2c-QZVPPall with diffuse functions, without extrapolating. Whatever the cluster leaves out, such as most of a molecule's binding by dispersion, stays the hybrid's. As a test of the cut, the change from r²SCAN+rVV10 to ωB97M-V in the barrier differs by 0.15 eV between cluster and slab, or 10% of that value.", "values": [{"quantity": "barrier, from the bound molecule to the highest saddle", "eV": {"r²SCAN+rVV10": 1.57, "HSE06-D3(BJ)": 1.51, "optB88-vdW": 1.42, "rev-vdW-DF2": 1.42, "ωB97M-V": 1.52}, "agreement": "The slab's 5 methods with dispersion span 0.15 eV, or 10% of r²SCAN+rVV10's value."}, {"quantity": "energy of the highest saddle, from the reactants apart", "eV": {"r²SCAN+rVV10": 1.33, "CCSD(T) on a cluster": 1.35, "HSE06-D3(BJ)": 1.18, "optB88-vdW": 1.08, "rev-vdW-DF2": 1.19, "ωB97M-V": 1.23}, "agreement": "The slab's 5 methods with dispersion agree on the sign, and span 0.25 eV, or 19% of r²SCAN+rVV10's value."}, {"quantity": "reaction energy with all the products on the surface, from the reactants apart", "eV": {"r²SCAN+rVV10": -0.05, "HSE06-D3(BJ)": -0.12, "optB88-vdW": -0.16, "rev-vdW-DF2": -0.05, "ωB97M-V": -0.11}, "agreement": "The slab's 5 methods with dispersion agree on the sign, and span 0.11 eV, about a value near zero."}, {"quantity": "reaction energy with the by-product in the gas, from the reactants apart", "eV": {"r²SCAN+rVV10": 0.23, "CCSD(T) on a cluster": 0.23, "HSE06-D3(BJ)": 0.25, "optB88-vdW": 0.22, "rev-vdW-DF2": 0.21, "ωB97M-V": 0.22}, "agreement": "The slab's 5 methods with dispersion agree on the sign, and span 0.04 eV, or 17% of r²SCAN+rVV10's value."}, {"quantity": "desorption energy of the by-product, which includes the surface's relaxation afterwards, with no barrier searched for", "eV": {"r²SCAN+rVV10": 0.28, "HSE06-D3(BJ)": 0.37, "optB88-vdW": 0.38, "rev-vdW-DF2": 0.26, "ωB97M-V": 0.33}, "agreement": "The slab's 5 methods with dispersion agree on the sign, and span 0.12 eV, or 43% of r²SCAN+rVV10's value."}], "states": [{"state": "the path's start", "is": "a minimum", "energy_eV": -0.21, "lengths_Å": {"Ge81–Cl76": 3.97, "H82–Si52": 4.36, "Cl76–Si52": 2.06, "Ge81–H82": 1.52}, "bonded_neighbours_Å": {"Si52": "Cl76 2.06, Si43 2.35, Si44 2.35, Si49 2.42", "Cl76": "Si52 2.06", "Ge81": "H82 1.52, H84 1.53, H83 1.53, Ge85 2.40", "H82": "Ge81 1.52"}, "loewdin_charges_e": {"Si52": 0.37, "Cl76": -0.19, "Ge81": 0.26, "H82": -0.04, "mean of all atoms": 0.04}, "gap_eV": {"r²SCAN+rVV10": 1.5, "HSE06-D3(BJ)": 1.95}, "dipole_e_Å": -0.69}, {"state": "saddle 1", "is": "a saddle", "energy_eV": 1.26, "lengths_Å": {"Ge81–Cl76": 3.26, "H82–Si52": 1.67, "Cl76–Si52": 2.87, "Ge81–H82": 1.65}, "angles_deg": {"Si52–Cl76–Ge81": 62, "H82–Ge81–Cl76": 59, "Cl76–Si52–H82": 70, "Ge81–H82–Si52": 148}, "imaginary_wavenumber_per_cm": 90, "bonded_neighbours_Å": {"Si52": "H82 1.67, Si44 2.32, Si43 2.34, Si49 2.41", "Cl76": "none", "Ge81": "H84 1.51, H83 1.53, H82 1.65, Ge85 2.40", "H82": "Ge81 1.65, Si52 1.67"}, "loewdin_charges_e": {"Si52": 0.31, "Cl76": -0.49, "Ge81": 0.45, "H82": -0.08, "mean of all atoms": 0.04}, "gap_eV": {"r²SCAN+rVV10": 1.38, "HSE06-D3(BJ)": 1.85}, "dipole_e_Å": -0.12}, {"state": "intermediate 1", "is": "a minimum", "energy_eV": 1.2, "lengths_Å": {"Ge81–Cl76": 3.36, "H82–Si52": 1.66, "Cl76–Si52": 3.25, "Ge81–H82": 1.65}, "other_bonds_since_the_reactants": "Si44–Cl76 formed"}, {"state": "saddle 2", "is": "a saddle", "energy_eV": 1.33, "lengths_Å": {"Ge81–Cl76": 2.73, "H82–Si52": 1.56, "Cl76–Si52": 3.21, "Ge81–H82": 1.81}, "angles_deg": {"Si52–Cl76–Ge81": 65, "H82–Ge81–Cl76": 70, "Cl76–Si52–H82": 57, "Ge81–H82–Si52": 144}, "imaginary_wavenumber_per_cm": 110, "bonded_neighbours_Å": {"Si52": "H82 1.56, Si44 2.32, Si43 2.34, Si49 2.39", "Cl76": "Ge81 2.73", "Ge81": "H84 1.52, H83 1.55, H82 1.81, Ge85 2.40, Cl76 2.73", "H82": "Si52 1.56, Ge81 1.81"}, "loewdin_charges_e": {"Si52": 0.26, "Cl76": -0.46, "Ge81": 0.48, "H82": -0.08, "mean of all atoms": 0.04}, "gap_eV": {"r²SCAN+rVV10": 1.45, "HSE06-D3(BJ)": 1.91}, "dipole_e_Å": -0.21}, {"state": "the path's end", "is": "a minimum", "energy_eV": 0.14, "lengths_Å": {"Ge81–Cl76": 2.2, "H82–Si52": 1.48, "Cl76–Si52": 3.38, "Ge81–H82": 2.87}, "bonded_neighbours_Å": {"Si52": "H82 1.48, Si43 2.35, Si44 2.35, Si49 2.39", "Cl76": "Ge81 2.20", "Ge81": "H84 1.52, H83 1.52, Cl76 2.20, Ge85 2.40", "H82": "Si52 1.48"}, "loewdin_charges_e": {"Si52": 0.17, "Cl76": -0.27, "Ge81": 0.48, "H82": -0.05, "mean of all atoms": 0.04}, "gap_eV": {"r²SCAN+rVV10": 1.55, "HSE06-D3(BJ)": 1.99}, "dipole_e_Å": -0.18}, {"state": "the surface after the step", "is": "a minimum", "lengths_Å": {"H82–Si52": 1.49}, "bonded_neighbours_Å": {"Si52": "H82 1.49, Si44 2.36, Si43 2.36, Si49 2.41", "H82": "Si52 1.49"}, "loewdin_charges_e": {"Si52": 0.16, "H82": -0.02, "mean of all atoms": 0.04}, "gap_eV": {"r²SCAN+rVV10": 1.53, "HSE06-D3(BJ)": 1.97}, "band_edges_from_the_vacuum_eV": {"r²SCAN+rVV10": {"highest_filled": -6.16, "lowest_empty": -4.63}, "HSE06-D3(BJ)": {"highest_filled": -6.49, "lowest_empty": -4.51}}, "dipole_e_Å": -0.61}, {"state": "the leaving gas", "is": "a molecule of Ge₂H₅Cl", "lengths_Å": {"Ge81–Cl76": 2.17}, "bonded_neighbours_Å": {"Cl76": "Ge81 2.17", "Ge81": "H83 1.53, H84 1.53, Cl76 2.17, Ge85 2.40"}, "loewdin_charges_e": {"Cl76": -0.29, "Ge81": 0.52, "mean of all atoms": 0.05}, "homo_lumo_gap_eV": {"r²SCAN+rVV10": 5.88, "HSE06-D3(BJ)": 6.51}}, {"state": "the products together on the surface", "bonded_neighbours_Å": {"Si52": "H82 1.49, Si44 2.36, Si43 2.36, Si49 2.41", "Cl76": "Ge81 2.17", "Ge81": "H83 1.52, H84 1.53, Cl76 2.17, Ge85 2.40", "H82": "Si52 1.49"}, "loewdin_charges_e": {"Si52": 0.15, "Cl76": -0.29, "Ge81": 0.51, "H82": -0.01, "mean of all atoms": 0.04}, "gap_eV": {"r²SCAN+rVV10": 1.53, "HSE06-D3(BJ)": 1.97}, "dipole_e_Å": -0.68}], "vibrations_at_its_top": {"method": "r²SCAN+rVV10, harmonic, with imaginary wavenumbers written as negative", "moving_atoms": "H6ClGe2Si", "zero_point_energy_less_the_reactants_eV": 0.01, "wavenumbers_per_cm": [2212, 2186, 2182, 2119, 2044, 1804, 880, 872, 870, 810, 766, 733, 592, 570, 497, 459, 400, 373, 345, 272, 259, 168, 131, 96, 94, 79, 61, 38, 30, -105]}, "positions_Å": {"saddle 2": "Si43 4.01 1.40 13.74; Si44 6.76 4.14 13.77; Si49 3.17 4.97 14.90; Si52 4.87 3.29 14.82; Cl76 7.75 2.41 15.90; Ge81 5.68 1.95 17.63; H82 5.18 3.13 16.34; H83 4.27 2.32 18.13; H84 5.61 0.60 16.94; Ge85 7.33 2.53 19.28; H86 7.40 4.05 19.34; H87 8.66 1.90 18.94; H88 6.77 2.00 20.59", "the surface after the step": "Si43 4.02 1.44 13.72; Si44 6.72 4.14 13.72; Si49 3.23 4.92 14.94; Si52 4.94 3.21 14.96; H82 5.30 2.85 16.36"}}, {"sort": "scission of its Ge–H bond", "equation": "Ge₂H₆ → GeH₂(GeH₃)* + H*, opening one of the face's Si–Si bonds", "outcome": "All the structures that it had calculated, on any proposed path, were then linked to their near neighbours. The top that is given is the highest structure on the lowest such chain from the whole molecule to a product of this sort, perhaps at another site. That product is the one given on the surface. Any doubts or notes on a saddle or a path are the first search's.", "doubts": ["Its top is the highest structure on the lowest way through all that DFT's search calculated, and may be no true saddle."], "values": [{"quantity": "barrier, from the bound molecule to the approximate top", "eV": {"r²SCAN+rVV10": 2.05, "HSE06-D3(BJ)": 2.0, "optB88-vdW": 1.95, "rev-vdW-DF2": 1.91, "ωB97M-V": 2.28}, "agreement": "The slab's 5 methods with dispersion span 0.37 eV, or 18% of r²SCAN+rVV10's value."}, {"quantity": "energy of the approximate top, from the reactants apart", "eV": {"r²SCAN+rVV10": 1.81, "HSE06-D3(BJ)": 1.67, "optB88-vdW": 1.62, "rev-vdW-DF2": 1.68, "ωB97M-V": 1.99}, "agreement": "The slab's 5 methods with dispersion agree on the sign, and span 0.37 eV, or 20% of r²SCAN+rVV10's value."}, {"quantity": "reaction energy with all the products on the surface, from the reactants apart", "eV": {"r²SCAN+rVV10": 0.31, "HSE06-D3(BJ)": 0.13, "optB88-vdW": 0.19, "rev-vdW-DF2": 0.32, "ωB97M-V": 0.16}, "agreement": "The slab's 5 methods with dispersion agree on the sign, and span 0.19 eV, or 61% of r²SCAN+rVV10's value."}], "notes": ["HSE06-D3(BJ)'s values are less sure, since the program warned of the saddle and the approximate top (dispersion reference change)."], "states": [{"state": "the approximate top", "lengths_Å": {"Ge81–Si49": 2.8, "H83–Si52": 1.99, "Ge81–H83": 1.98, "Si49–Si52": 2.9}, "bonded_neighbours_Å": {"Si49": "H83 1.59, Cl73 2.15, Si41 2.35, Si48 2.36, Si52 2.90, Ge81 2.80", "Si52": "Cl76 2.09, Si44 2.34, Si43 2.34, Si49 2.90", "Ge81": "H84 1.52, H82 1.53, Ge85 2.41, Si49 2.80", "H83": "Si49 1.59"}, "loewdin_charges_e": {"Si49": 0.44, "Si52": 0.27, "Ge81": 0.24, "H83": 0.02, "mean of all atoms": 0.04}, "gap_eV": {"r²SCAN+rVV10": 1.34, "HSE06-D3(BJ)": 1.7}, "dipole_e_Å": -0.32}, {"state": "the products together on the surface", "bonded_neighbours_Å": {"Si49": "Cl73 2.11, Si41 2.37, Si48 2.39, Ge81 2.40", "Si52": "H83 1.50, Cl76 2.05, Si44 2.33, Si43 2.33", "Ge81": "H82 1.53, H84 1.53, Si49 2.40, Ge85 2.41", "H83": "Si52 1.50"}, "loewdin_charges_e": {"Si49": 0.35, "Si52": 0.52, "Ge81": 0.15, "H83": -0.13, "mean of all atoms": 0.04}, "gap_eV": {"r²SCAN+rVV10": 1.54, "HSE06-D3(BJ)": 1.98}, "dipole_e_Å": -0.48}]}], "other_sorts_that_were_searched": [{"sort": "a swap of its GeH₃ for the face's Cl", "equation": "Cl* + Ge₂H₆ → GeH₃* + GeH₃Cl", "outcome": "The potential ranked it behind those above, so DFT didn't follow it."}, {"sort": "scission of its Ge–GeH₃ bond", "equation": "Ge₂H₆ → GeH₃* + GeH₃*", "outcome": "The potential ranked it behind those above, so DFT didn't follow it."}], "rates": {"about": "Rates are by transition-state theory, from each named method's energies on r²SCAN+rVV10's structures, with a value for each temperature. The spread is the range of the methods' logarithms. rev-vdW-DF2 and optB88-vdW are close kin, so their agreement shows little. Gases are ideal, with their translation, rigid rotation, symmetry number and spin. Calculated vibrations are r²SCAN+rVV10's harmonic ones, of the whole molecule and of the surface's light atoms that it engages. A small imaginary one counts as real, and any under 50 cm⁻¹ is raised to that. Every site is taken to cover 0.2 nm², to match the calculated one, to ignore its neighbours and to trap each molecule that strikes it while it's empty. Desorption follows from that by detailed balance. “At once” marks a constant over kT/h, about 10¹³ s⁻¹, where this theory fails and no spread is given. A reaction's rate is how fast an unreacted site is converted for good, if that were its only reaction. A product can fall back until its by-product leaves, or until a further step uses it up, which is assumed to take a second. Only the time that a site spends unreacted is counted, so a rate can exceed that step's. The rate includes the wait for a molecule, so it can't exceed the collisions, and methods that all reach that limit may still differ on the barrier. Tunnelling, other conformers and a weakly bound molecule's free gliding are left out, so the spread isn't the whole error. These are single steps on an ideal face, and not rates of growth.", "celsius": [150, 250, 350, 450], "gas_pressure_Pa": 10, "log10_collisions_with_a_site_per_second": [4.3, 4.3, 4.2, 4.2], "the_whole_molecule": {"vibrations": "calculated", "entropy_of_adsorption_J_per_mol_K_at_250_C_and_1_bar": -139, "desorption": {"log10_rate_constant_per_second": {"r²SCAN+rVV10": ["at once", "at once", "at once", "at once"], "rev-vdW-DF2": ["at once", "at once", "at once", "at once"], "optB88-vdW": [12.6, "at once", "at once", "at once"], "HSE06-D3(BJ)": [12.8, "at once", "at once", "at once"], "ωB97M-V": ["at once", "at once", "at once", "at once"]}}, "log10_share_of_sites_taken_if_it_did_not_react": {"r²SCAN+rVV10": [-9.4, -9.8, -10.0, -10.1], "rev-vdW-DF2": [-9.6, -9.9, -10.1, -10.3], "optB88-vdW": [-8.3, -8.9, -9.2, -9.5], "HSE06-D3(BJ)": [-8.4, -9.0, -9.3, -9.6], "ωB97M-V": [-8.8, -9.3, -9.6, -9.8], "spread": [1.3, 1.0, 0.9, 0.8]}}, "reactions": [{"equation": "Cl* + Ge₂H₆ → H* + GeH₂(GeH₃)Cl", "vibrations": "calculated", "over_its_transition_state_from_the_bound_molecule": {"log10_prefactor_per_second_at_250_C": 11.4, "arrhenius_activation_energy_eV_at_250_C": {"r²SCAN+rVV10": 1.55, "rev-vdW-DF2": 1.39, "optB88-vdW": 1.39, "HSE06-D3(BJ)": 1.49, "ωB97M-V": 1.49}, "log10_rate_constant_per_second": {"r²SCAN+rVV10": [-7.0, -3.5, -1.1, 0.6], "rev-vdW-DF2": [-5.2, -2.0, 0.1, 1.7], "optB88-vdW": [-5.2, -2.0, 0.1, 1.7], "HSE06-D3(BJ)": [-6.3, -2.9, -0.6, 1.1], "ωB97M-V": [-6.4, -3.0, -0.7, 1.0], "spread": [1.8, 1.5, 1.2, 1.1]}}, "log10_reverse_rate_constant_per_second": {"r²SCAN+rVV10": [-4.4, -1.3, 0.8, 2.3], "rev-vdW-DF2": [-2.8, 0.0, 1.9, 3.3], "optB88-vdW": [-2.7, 0.0, 1.9, 3.3], "HSE06-D3(BJ)": [-3.4, -0.5, 1.5, 2.9], "ωB97M-V": [-3.8, -0.8, 1.2, 2.7], "spread": [1.7, 1.3, 1.1, 1.0]}, "desorption_of_its_by_product": "at once", "log10_chance_that_a_colliding_molecule_reacts_before_it_leaves": {"r²SCAN+rVV10": [-20.7, -17.5, -15.3, -13.7], "rev-vdW-DF2": [-19.1, -16.2, -14.2, -12.8], "optB88-vdW": [-17.8, -15.2, -13.3, -12.0], "HSE06-D3(BJ)": [-19.0, -16.2, -14.2, -12.7], "ωB97M-V": [-19.6, -16.6, -14.5, -13.0], "spread": [2.9, 2.3, 2.0, 1.7]}, "log10_rate_per_site_per_second_if_it_were_the_only_reaction": {"r²SCAN+rVV10": [-16.4, -13.3, -11.1, -9.5], "rev-vdW-DF2": [-14.8, -12.0, -10.0, -8.6], "optB88-vdW": [-13.5, -10.9, -9.1, -7.8], "HSE06-D3(BJ)": [-14.7, -11.9, -9.9, -8.5], "ωB97M-V": [-15.2, -12.3, -10.3, -8.8], "spread": [2.9, 2.4, 2.0, 1.7]}}, {"equation": "Ge₂H₆ → GeH₂(GeH₃)* + H*, opening one of the face's Si–Si bonds", "note": "An approximate top stands in for its transition state, so its rate is rough. By r²SCAN+rVV10 at 350 °C its product mostly falls back, so its rate rests on the assumed further step, and would be higher if that is quicker.", "vibrations": "calculated", "over_its_transition_state_from_the_bound_molecule": {"log10_prefactor_per_second_at_250_C": 12.0, "log10_rate_constant_per_second": {"r²SCAN+rVV10": [-12.0, -7.4, -4.3, -2.0], "rev-vdW-DF2": [-10.3, -6.0, -3.1, -1.0], "optB88-vdW": [-10.8, -6.4, -3.5, -1.3], "HSE06-D3(BJ)": [-11.3, -6.9, -3.8, -1.6], "ωB97M-V": [-14.7, -9.6, -6.1, -3.6], "spread": [4.4, 3.6, 3.0, 2.6]}}, "log10_rate_per_site_per_second_if_it_were_the_only_reaction": {"r²SCAN+rVV10": [-21.4, -17.3, -16.0, -15.5], "rev-vdW-DF2": [-19.9, -16.7, -16.0, -15.5], "optB88-vdW": [-19.1, -15.7, -15.0, -14.6], "HSE06-D3(BJ)": [-19.8, -15.9, -14.5, -14.2], "ωB97M-V": [-23.5, -18.9, -15.8, -14.5], "spread": [4.4, 3.2, 1.5, 1.3]}}]}, "run_times": ["placing of the adsorbate's starts, by geometry alone: 3 s on 4 vCPUs (AMD EPYC).", "relaxations with a learned potential, and not DFT, 2 runs (88 atoms): 1 to 20 s each on one shared H100.", "anneals by molecular dynamics, and relaxations with a learned potential, and not DFT, 3 runs (80 to 88 atoms): 26 to 55 s each on one shared H100.", "search for poses with the learned potential PET-MAD-S 1.6.0 and D3 (88 atoms): 1,218 s on 16 vCPUs (AMD EPYC).", "r²SCAN+rVV10 relaxation, with the learned potential PET-MAD choosing the steps, 14 runs (80 to 88 atoms): 33 to 95 s each on 16 vCPUs (AMD EPYC, Intel Xeon).", "r²SCAN+rVV10 single point, with a search for lower electronic states, 18 runs (80 to 88 atoms): 52 to 252 s each on 16 vCPUs (AMD EPYC, Intel Xeon).", "r²SCAN+rVV10 relaxation of a molecule in the DFT code, with the learned potential PET-MAD choosing the steps, 2 runs (8 atoms): 21 to 41 s each on 8 vCPUs (AMD EPYC, Intel Xeon).", "r²SCAN+rVV10 single point of a molecule in the DFT code, with a search for lower electronic states, 2 runs (8 atoms): 22 to 78 s each on 8 vCPUs (AMD EPYC, Intel Xeon).", "search for the step's paths with the learned potential PET-MAD and D3(BJ), 4 runs (88 atoms): 2,121 to 5,578 s each on 16 vCPUs (AMD EPYC).", "first guesses at the step's saddles with the learned potential PET-MAD and D3(BJ), 4 runs (88 atoms): 257 to 389 s each on 16 vCPUs (AMD EPYC).", "searches for saddles and their ends with a learned potential, and not DFT, 12 runs (88 atoms): 6 to 1,029 s each on one shared H100.", "turning groups about their bonds, with no energies, 4 runs: 2 to 3 s each on 4 vCPUs (AMD EPYC).", "checks of the proposed structures with the learned potential PET-MAD and D3(BJ), 4 runs (88 atoms): 51 to 120 s each on 8 vCPUs (AMD EPYC).", "r²SCAN+rVV10 search for saddles and their ends in the DFT code, with the learned potential PET-MAD choosing the steps, 2 runs (88 atoms): 691 to 739 s each on 32 vCPUs (AMD EPYC, Intel Xeon).", "rev-vdW-DF2 single point of a molecule in the DFT code, with a search for lower electronic states, 2 runs (8 atoms): 22 to 30 s each on 8 vCPUs (Intel Xeon).", "optB88-vdW single point of a molecule in the DFT code, with a search for lower electronic states, 2 runs (8 atoms): 17 to 24 s each on 8 vCPUs (AMD EPYC, Intel Xeon).", "HSE06-D3(BJ) single point of a molecule in the DFT code, with a search for lower electronic states, 2 runs (8 atoms): 32 to 41 s each on 8 vCPUs (Intel Xeon).", "ωB97M-V single point of a molecule in the DFT code, with a search for lower electronic states, 2 runs (8 atoms): 140 to 155 s each on 8 vCPUs (Intel Xeon).", "rev-vdW-DF2 single point, with a search for lower electronic states, 5 runs (80 to 88 atoms): 36 to 68 s each on 16 vCPUs (AMD EPYC).", "optB88-vdW single point, with a search for lower electronic states, 5 runs (80 to 88 atoms): 37 to 128 s each on 16 vCPUs (AMD EPYC, Intel Xeon).", "HSE06-D3(BJ) single point, with a search for lower electronic states (80 atoms): 21 s on one H200.", "ωB97M-V single point, with a search for lower electronic states (80 atoms): 35 s on one H200.", "rev-vdW-DF2 single points on 5 structures in the DFT code, with a search for lower electronic states (88 atoms): 611 s on 16 vCPUs (Intel Xeon).", "optB88-vdW single points on 5 structures in the DFT code, with a search for lower electronic states (88 atoms): 209 s on 16 vCPUs (AMD EPYC).", "HSE06-D3(BJ) single points on 5 structures in the DFT code, with a search for lower electronic states (88 atoms): 3,308 s on 16 vCPUs (Intel Xeon).", "ωB97M-V single points on 5 structures in the DFT code, with a search for lower electronic states (88 atoms): 17,380 s on 16 vCPUs (Intel Xeon).", "rev-vdW-DF2 single points on 3 structures in the DFT code, with a search for lower electronic states (88 atoms): 189 s on 16 vCPUs (AMD EPYC).", "optB88-vdW single points on 3 structures in the DFT code, with a search for lower electronic states (88 atoms): 391 s on 16 vCPUs (Intel Xeon).", "HSE06-D3(BJ) single points on 3 structures in the DFT code, with a search for lower electronic states (88 atoms): 1,268 s on 16 vCPUs (AMD EPYC).", "ωB97M-V single points on 3 structures in the DFT code, with a search for lower electronic states (88 atoms): 3,122 s on 16 vCPUs (AMD EPYC).", "r²SCAN+rVV10 force constants by finite differences in the DFT code, 10 runs (80 to 88 atoms): 96 to 1,618 s each on 16 vCPUs (AMD EPYC, Intel Xeon).", "r²SCAN+rVV10 force constants by finite differences in the DFT code, 2 runs (8 atoms): 173 to 355 s each on 8 vCPUs (AMD EPYC, Intel Xeon).", "HSE06-D3(BJ) single point, with a search for lower electronic states, 4 runs (88 atoms): 244 to 589 s each on 16 vCPUs (AMD EPYC, Intel Xeon).", "ωB97M-V single point, with a search for lower electronic states, 4 runs (88 atoms): 1,038 to 3,740 s each on 16 vCPUs (AMD EPYC, Intel Xeon).", "single points of a molecule or a capped cluster in HSE06-D3(BJ), ωB97M-V, r²SCAN+rVV10, in a triple-zeta basis, in the DFT code, 8 runs (8 to 22 atoms): 15 to 44 s each on 8 vCPUs (AMD EPYC, Intel Xeon).", "CCSD(T) of a molecule or a capped cluster in a triple-zeta basis, with MP2 in a quadruple-zeta one, in the DFT code, 4 runs (8 to 14 atoms): 29 to 124 s each on 8 vCPUs (AMD EPYC, Intel Xeon).", "CCSD(T) of a molecule or a capped cluster in a triple-zeta basis, with MP2 in a quadruple-zeta one, in the DFT code, 4 runs (22 atoms): 379 to 482 s each on 16 vCPUs (Intel Xeon)."]}